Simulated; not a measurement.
{"formula": "Tl3Ni2F7", "space_group": "Cmmm", "property": "magnetic ordering temperature, exchange couplings and magnons", "method": {"name": "r²SCAN+U+rVV10 (U = 2.4 eV on Ni) fit to collinear orders' energies, with a classical Monte Carlo", "program": "The DFT code and UppASD 6.0.2", "known_error": "On oxides and fluorides with a U it was mostly too low, and came within a quarter of the measured ordering temperature for 7 of 9 in our first test but only 1 of 11 in a second, where it gave 0.1 to 2 times the measured one, and it was far too high for a ferromagnetic iodide."}, "notes": ["The couplings are from the energies of collinear orders, with the relaxed crystal held. 17 runs were made, in cells of up to 24 atoms. The k-meshes have 30 to 60 points.", "The Curie–Weiss temperature is much rougher than an ordering temperature, and can have the wrong sign where couplings compete.", "A coupling's neighbours are the number of such pairs that an atom of its first site has, on average.", "With the same couplings, quantum spins S would have mean-field and Curie–Weiss temperatures (S + 1)/S times as large as these classical ones.", "With a U the couplings and magnons may still be too strong. Classical spins order too low, which can hide that in the temperature.", "The values leave out spin–orbit coupling.", "The remaining notes are on the crystal's structure and ground state.", "In our tests on five chlorides and bromides, the gap in r²SCAN with a U was up to 1.5 eV too narrow. We have tested no fluoride, whose gap may be several eV too narrow.", "With spin–orbit coupling a gap in r²SCAN+U+rVV10 is usually too narrow, so it needn't be nearer the real one than the gap without.", "r²SCAN+U+rVV10 can choose the wrong magnetic order, or give one to a crystal that really has none."], "caution": "Some of these results are doubtful; see the notes after them.", "structure": {"cell": {"a": 4.054, "b": 21.994, "c": 4.011}, "sites": [["Tl", "2a", 0, 0, 0], ["Tl", "4i", 0, 0.1863, 0], ["Ni", "4j", 0, 0.4068, 0.5], ["F", "2c", 0.5, 0, 0.5], ["F", "4i", 0, 0.4059, 0], ["F", "4j", 0, 0.0942, 0.5], ["F", "4j", 0, 0.3175, 0.5]], "relaxed_in": "r²SCAN+U+rVV10 (U = 2.4 eV on Ni)", "starting_structure": "a calculated one from the Alexandria database"}, "values": {"neel_temperature_K": 111, "mean_field_temperature_K": 209, "curie_weiss_temperature_K": -219, "model_keeps_the_order": true, "magnon_bandwidth_meV": 54, "fastest_magnon_speed_km_per_s": 22, "mean_spins_with_what_they_induce_μB": {"Ni": 2.0}, "chief_couplings": [{"pair": "Ni–Ni", "distance_Å": 4.01, "neighbours": 2, "spins": "opposed", "J_meV": -11.9}, {"pair": "Ni–Ni", "distance_Å": 4.05, "neighbours": 2, "spins": "opposed", "J_meV": -11.4}, {"pair": "Ni–Ni", "distance_Å": 4.1, "neighbours": 1, "spins": "opposed", "J_meV": -8.6}, {"pair": "Ni–Ni", "distance_Å": 5.7, "neighbours": 4, "spins": "parallel", "J_meV": -0.16}, {"pair": "Ni–Ni", "distance_Å": 5.73, "neighbours": 2, "spins": "parallel", "J_meV": -0.18}, {"pair": "Ni–Ni", "distance_Å": 5.76, "neighbours": 2, "spins": "parallel", "J_meV": -0.16}, {"pair": "Ni–Ni", "distance_Å": 7.19, "neighbours": 2, "spins": "half opposed", "J_meV": -0.02}]}, "ground_state": {"method": "r²SCAN+U+rVV10", "program": "dft", "energy_above_hull_meV_per_atom": 7, "magnetic_order": "antiferromagnetic"}, "notes_on_the_results": {"notes": ["They are fitted to E = −Σ J e·e over pairs of unit vectors, so a positive J favours parallel spins. There are 8 couplings, out to 7.2 Å, which take in those of longer bonds. Of the couplings, 1 is too small to tell from none, and taken as none. The fit misses the energies by 0.01 meV per spin, where those energies span 55 meV per spin.", "All of one atom's couplings add up to: Ni +53.9 meV. In such a sum each counts as positive where it favours this order. In the model, parallel spins lie 55 meV per spin above this order, with the structure held.", "In the model this order is stable against every small turn, so no spiral, canting or other order lies lower.", "In one direction its order has next to no stiffness, since its layers or chains are hardly coupled or since couplings cancel, and a lone layer or chain of such spins never quite orders. So the Monte Carlo's figure is only an estimate: the temperature at which the order spreads across the finite sample that was simulated, or across one of its layers. Whether and where the real crystal orders would depend on its anisotropy and on quantum fluctuations, which are left out.", "The magnons are from linear spin-wave theory without anisotropy. The long waves' speed in the slowest direction couldn't be settled."]}, "run_times": {"this_property": ["r²SCAN+U+rVV10 single point, 12 runs (24 atoms, spin-polarised): from 7 s to 13 s (both of those: 30 k-points) on 16 vCPUs (Intel Xeon), summing to 2.0 min.", "r²SCAN+U+rVV10 single point, 5 runs (spin-polarised): from 21 s (12 atoms, 60 k-points) to 48 s (24 atoms, 30 k-points) on 4 vCPUs (Intel Xeon), summing to 2.6 min.", "UppASD, classical Heisenberg Monte Carlo temperature scan with the model's ground state and spin waves (4 spins and 30 couplings per cell, supercells of some thousands of spins): 42 s on 16 vCPUs (AMD EPYC).", "Together these used 54 vCPU-minutes."]}}